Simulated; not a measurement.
{"formula": "Ba3V2O8", "space_group": "R-3m", "property": "the phonon spectrum, its stability, and the vibrational entropy and zero-point energy", "method": {"name": "harmonic phonons, starting from the crystal as relaxed in r²SCAN", "program": "dft", "settings": {"functional": "PBEsol"}, "run_in": "PBEsol", "as_run": ["The crystal was first relaxed again in that method, from 15.89 to 15.46 Å³ per atom.", "The LO–TO splitting is from Born charges and ε∞ found by perturbation theory with PBEsol."], "by_quantity": ["standard entropy: PBEsol, harmonic, at 298 K, on the crystal relaxed again in that", "heat capacity: PBEsol, harmonic, at constant volume, at 298 K, on the crystal relaxed again in that", "highest phonon at Γ without LO–TO splitting: PBEsol, harmonic, on the crystal relaxed again in that"], "in_general": "Force constants come from frozen waves, after relaxing the crystal again if the functional is another, and the LO–TO splitting from Born charges. Anharmonicity is left out, so a structure that heat keeps stable can have imaginary modes. Soft modes depend strongly on the cell, and therefore on the functional. Nine in ten simple crystals' entropies lie within 6% of measured ones (76 tests; CRC Handbook; Robie and Hemingway, 1995). The DFT code gives the forces and Born charges. Our own scripts find the force constants and frequencies at the calculated wavevectors. phonopy interpolates between them, and the scripts sum over its modes."}, "notes": ["Dispersion: every mode's frequency in cm⁻¹ along three lines from Γ, in the reciprocal axes of the conventional cell, up to the wave that doubles the primitive cell. A point with * is interpolated. At ζ = 0 the modes have the field of a long wave along that line."], "structure": {"cell": {"a": 5.79, "c": 21.344}, "sites": [["Ba", "3a", 0, 0, 0], ["Ba", "6c", 0, 0, 0.2051], ["V", "6c", 0, 0, 0.4072], ["O", "6c", 0, 0, 0.3276], ["O", "18h", 0.161, 0.839, 0.5657]], "relaxed_in": "r²SCAN", "starting_structure": "a measured one from the Crystallography Open Database"}, "values": {"has_no_imaginary_phonon_by_PBEsol": true, "lowest_optical_phonon_at_Γ_(negative_if_imaginary)_by_PBEsol_in_cm⁻¹": 28, "highest_phonon_at_Γ_without_the_LO_shift_by_PBEsol_in_cm⁻¹": 860, "lowest_phonon_among_the_waves_that_double_the_cell_(negative_if_imaginary)_by_PBEsol_in_cm⁻¹": 7, "most_imaginary_phonon_(negative_or_0_if_there_is_none)_by_PBEsol_in_cm⁻¹": 0, "top_of_the_phonon_spectrum_by_PBEsol_in_cm⁻¹": 922, "mean_phonon_frequency_by_PBEsol_in_cm⁻¹": 324, "ratio_of_the_lowest_phonon_gap's_upper_edge_to_its_lower_(1_if_there_is_no_gap)_by_PBEsol": 1.31, "zero-point_energy_by_PBEsol_in_meV_per_atom": 60.3, "vibrational_entropy_at_298_K_by_PBEsol_in_J/(K·mol_of_atoms)": 26.6, "harmonic_heat_capacity_at_298_K_by_PBEsol_in_J/(K·mol_of_atoms)": 19.6}, "notes_on_the_results": {"notes": ["Harmonic phonons with PBEsol, by frozen waves at 4 distinct wavevectors, interpolated by phonopy from a superlattice that is at least 11 Å across. The crystal was first relaxed again in that method, from 15.89 to 15.46 Å³ per atom. The calculation is without spin, as the crystal had no moments in r²SCAN. The LO–TO splitting is from Born charges and ε∞ found by perturbation theory with PBEsol.", "Structure in PBEsol: {\"group\": \"R-3m\", \"cell\": {\"a\": 5.736, \"c\": 21.16}, \"sites\": [[\"Ba\", \"3a\", 0, 0, 0], [\"Ba\", \"6c\", 0, 0, 0.205], [\"V\", \"6c\", 0, 0, 0.4071], [\"O\", \"6c\", 0, 0, 0.3269], [\"O\", \"18h\", 0.1625, 0.8375, 0.5655]]} Neighbours: Ba1 has 12 O (6 at 2.73 and 6 at 3.31 Å). Ba2 has 10 O (1 at 2.58, 3 at 2.78 and 6 at 2.93 Å). V has 4 O (1 at 1.70 and 3 at 1.71 Å) [VO₄ tetrahedron]. O1 has 1 V at 1.70 Å and 4 Ba (1 at 2.58 and 3 at 3.31 Å). O2 has 1 V at 1.71 Å and 4 Ba (1 at 2.73, 1 at 2.78 and 2 at 2.93 Å). The shortest Ba–V distance is 3.51 Å, Ba–Ba 3.69 Å and V–V 3.93 Å.", "Stability: no mode is imaginary at the wavevectors that were calculated, and the interpolation finds none between them, though it can miss a weak instability to a uniform strain. But the mode of 7 cm⁻¹ at q = (0, 0, 3/2) is within the calculation's noise of zero, and so might be imaginary. Here q is in the reciprocal axes of the conventional cell.", "At Γ the optical modes are at 28 (×2), 86, 100 (×2), 100 (×2), 107, 109, 125 (×2), 135, 162 (×2), 164 (×2), 164, 181, 318 (×2), 336 (×2), 346 (×2), 365, 368 (×2), 407, 788 (×2), 792 (×2), 814, 837, 849 and 860 cm⁻¹. That is without the field of a longitudinal wave, with which the highest is 922 cm⁻¹. No mode elsewhere is higher.", "On the zone's boundary, where a wave doubles the cell, the lowest mode at each point is 7 cm⁻¹ at q = (0, 0, 3/2), 30 cm⁻¹ at q = (0, 1/2, 1) and 32 cm⁻¹ at q = (1/2, 0, 1/2). The softest has 64% of its kinetic energy on Ba and 35% on O, and moves the atoms mostly perpendicular to c. O moves furthest.", "Branches, with each element's share of their kinetic energy: 21 from 0 to 232 cm⁻¹ (45% O, 43% Ba, 13% V); 10 from 303 to 407 cm⁻¹ (87% O, 13% V); 8 from 784 to 922 cm⁻¹ (74% O, 26% V). The widest gap between them spans 377 cm⁻¹. The lowest gap runs from 232 to 303 cm⁻¹, and the frequency of its upper edge is 1.31 times that of its lower edge.", "The mean frequency is 324 cm⁻¹. By element it is 93 for Ba, 419 for V and 387 for O. At 298 K the root-mean-square displacement along one axis, averaged over all directions, is 0.117 Å for Ba, 0.081 Å for V and 0.140 Å for O. No displacement here counts as a value, and each may be far off, since they rest on a mode that is too near zero beside the calculation's noise.", "The zero-point energy is 60.3 meV per atom, and the vibrational free energy, with it, is 18 meV per atom at 298 K, −91 at 600 K and −291 at 1000 K. At 298 K the entropy is 26.6 and the heat capacity at constant volume 19.6 J/(K·mol of atoms), which is 79% of 3R. These leave out anharmonicity and thermal expansion.", "Along (ζ, 0, 0), ζ = 0: 0 (×3), 28, 42, 86, 100, 100 (×2), 107, 109, 125 (×2), 135, 137, 162, 164 (×2), 164, 181, 216, 318 (×2), 336, 336, 346, 349, 365, 368 (×2), 407, 788 (×2), 792, 814, 837, 849, 860, 879; ζ = 3/4*: 27, 51, 55, 58, 72, 90, 93, 102, 105, 108, 116, 131, 134, 141, 141, 159, 165, 167, 171, 188, 207, 316, 321, 335, 337, 342, 357, 363, 367, 383, 392, 784, 795, 796, 817, 834, 843, 848, 900; ζ = 3/2: 30, 60, 62, 70, 75, 84, 85, 101, 113, 124, 130, 132, 137, 144, 157, 160, 176, 178, 183, 191, 216, 309, 322, 332, 340, 340, 351, 359, 360, 374, 393, 786, 792, 806, 821, 841, 842, 860, 874.", "Along (ζ, ζ, 0), ζ = 0: as above; ζ = 1/3*: 38, 41, 65, 76, 79, 88, 95, 103, 118, 118, 127, 130, 139, 154, 162, 171, 174, 177, 185, 194, 197, 310, 324, 333, 342, 343, 353, 354, 361, 378, 389, 786, 788, 816, 822, 837, 847, 854, 867; ζ = 1/2: 30, 60, 62, 70, 75, 84, 85, 101, 113, 124, 130, 132, 137, 144, 157, 160, 176, 178, 183, 191, 216, 309, 322, 332, 340, 340, 351, 359, 360, 374, 393, 786, 792, 806, 821, 841, 842, 860, 874.", "Along (0, 0, ζ), ζ = 0: 0 (×3), 28 (×2), 86, 100 (×2), 100 (×2), 107, 109, 125 (×2), 135, 162 (×2), 164 (×2), 181, 232, 318 (×2), 336 (×2), 346 (×2), 368 (×2), 381, 407, 788 (×2), 792 (×2), 837, 846, 849, 922; ζ = 3/4*: 21 (×2), 30 (×2), 64, 87 (×2), 87, 102 (×2), 108, 111, 127 (×2), 135, 159 (×2), 164 (×2), 184, 224, 319 (×2), 338 (×2), 346 (×2), 367 (×2), 386, 407, 786 (×2), 795 (×2), 836, 847, 851, 922; ζ = 3/2: 7 (×2), 55 (×2), 66 (×2), 89, 101, 103 (×2), 106, 114, 128, 129 (×2), 156 (×2), 164 (×2), 188, 213, 320 (×2), 340 (×2), 347 (×2), 366 (×2), 392, 405, 784 (×2), 796 (×2), 839, 842, 854, 922."]}, "run_times": {"this_calculation": ["PBEsol single point, 47 runs: from 6 s (13 atoms, 4×4×4 k-mesh) to 24 s (26 atoms, 32 k-points) on 4 vCPUs (AMD EPYC), summing to 15 min.", "PBEsol relaxation (13 atoms, 4×4×4 k-mesh, 6 steps): 14 s on 4 vCPUs (AMD EPYC).", "PBEsol single point with band energies, 3 runs (13 atoms, 4×4×4 k-mesh): from 6 s (bands at 18 k-points) to 9 s (bands at 49 k-points) on 4 vCPUs (AMD EPYC), summing to 22 s.", "PBEsol DFPT permittivity and Born charges with their ground state (13 atoms, 4×4×4 k-mesh, further k-points of its own for the field's response): 10 s on 4 vCPUs (AMD EPYC).", "phonopy, phonon spectrum and thermal properties from given force constants (13 atoms): 3 s on 4 vCPUs (AMD EPYC).", "phonopy, phonon dispersion from given force constants (13 atoms): 1 s on 4 vCPUs (AMD EPYC).", "Together these used 61 vCPU-minutes."]}}